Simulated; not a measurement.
{"formula": "V", "space_group": "Im-3m", "property": "the bulk modulus, at the volume where the RPA's energy is least", "method": {"name": "the RPA on the bulk modulus, starting from the crystal as relaxed in r²SCAN", "program": "VASP 6.6.1; our DFT code", "by_quantity": ["bulk modulus: RPA"], "in_general": "Exact exchange plus correlation in the random-phase approximation (RPA), on r²SCAN's orbitals, at five volumes, without vibrations. The ground state's own method gives the curve's shape. Against measurements listed by Goldzak et al. (2022) and Levämäki et al. (2014), it missed on average by 2% for seven simple insulators, 4% for ten nonmagnetic transition metals and 7% for five soft metals. r²SCAN missed by 3, 8 and 6%. VASP gives the exchange and correlation energies, or our DFT code for a soft metal, and in a check the other repeats them. Our own scripts choose the cells, combine and extrapolate the runs, and fit the curve.", "caveats": ["The error is judged from the energies' scatter and their changes with the settings, and from the error of the volume, on which a modulus depends steeply. It leaves out the RPA's own error."]}, "notes": ["VASP calculated the energy by the RPA, with exact exchange, on r²SCAN's orbitals, at 10.86, 12.00, 13.26, 14.66 and 16.20 Å³ per atom.", "The error is judged from the energies' scatter and their changes with the settings, and from the error of the volume, on which a modulus depends steeply. It leaves out the RPA's own error. The calculations went as far as 512 k-points."], "structure": {"cell": {"a": 2.982}, "sites": [["V", "2a", 0, 0, 0]], "relaxed_in": "r²SCAN", "starting_structure": "a measured one from the Crystallography Open Database"}, "values": {"bulk_modulus_by_the_RPA_in_GPa": 169}, "notes_on_the_results": {"notes": ["Bulk modulus by the RPA: 169 ± 15 GPa, at zero pressure and without vibrations. That is at 13.81 Å³ per atom, where its energy is least.", "From the same cells r²SCAN gives 194 GPa, at its own 13.26 Å³ per atom, and 166 at the RPA's volume.", "At those volumes the RPA's energy lies 472, 142, 0, 16 and 154 meV per atom above the lowest of them, and r²SCAN's figures are 357, 85, 0, 76 and 286.", "r²SCAN's curve is scaled and tilted to fit the RPA's energies, which scatter about it by 2.5 meV per atom. The symmetry is kept, so nothing here tests whether the crystal is stable."], "on_the_method": {"uncertainty_of_the_calculation": {"bulk modulus": "15 GPa"}}}, "run_times": {"this_calculation": ["Our DFT code, r²SCAN relaxation in a fixed cell, 5 runs (1 atom, 26×26×26 k-mesh, 1 step): 2 to 3 s each on 4 vCPUs (AMD EPYC), summing to 14 s."]}}